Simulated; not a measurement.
{"formula": "Cs2RhVS4", "space_group": "Fddd", "property": "magnetic ground state among collinear orders", "method": {"name": "r²SCAN+rVV10", "program": "dft", "known_error": "On insulators without a U in our tests, it told rightly whether a magnet has a net moment or is an antiferromagnet in 124 of 135, missed measured ordered moments by 0.4 μB on average, and gave an order to 9 of 22 that really have none. Its competing phases and elements may have used any of our builds. Put on one zero, their energies agreed within 0.13 meV per atom in nine of ten, but about one magnetic run in fifty ended in another state."}, "notes": ["The moments are spins alone, and a site's is that within a sphere whose radius is about 0.4 of its atom's shortest bond.", "Without a U, the gap in r²SCAN+rVV10 of a compound with moments on an open d shell can be several times too narrow."], "caution": "Some of these results are doubtful; see the notes after them.", "structure": {"origin_choice": 2, "cell": {"a": 5.603, "b": 13.711, "c": 24.259}, "sites": [["Cs", "16g", 0.125, 0.125, 0.4475], ["Rh", "8a", 0.125, 0.125, 0.125], ["V", "8b", 0.125, 0.125, 0.625], ["S", "32h", 0.1049, 0.2837, 0.9263]], "relaxed_in": "r²SCAN+rVV10", "starting_structure": "a calculated one from the Alexandria database"}, "values": {"magnetic_order": "antiferromagnetic", "kind_of_order_is_decided_in_this_method": true, "net_moment_μB_per_formula_unit": 0.0, "site_moments_μB": {"Rh": [0.99, -0.99], "S": [0.1, -0.1]}, "list_of_orders": [{"order": "the ground state's order (spins opposed in none of the Rh–Rh pairs at 5.60 Å, half at 7.11 Å and all at 7.41 Å)", "energy_meV_per_magnetic_atom": -6.2}, {"order": "parallel spins", "energy_meV_per_magnetic_atom": 0}, {"order": "spins opposed in none of the Rh–Rh pairs at 5.60 Å, half at 7.11 Å and none at 7.41 Å", "energy_meV_per_magnetic_atom": 0.1}, {"order": "spins opposed in none of the Rh–Rh pairs at 5.60 Å, all at 7.11 Å and none at 7.41 Å", "energy_meV_per_magnetic_atom": 0.2}, {"order": "spins opposed in all of the Rh–Rh pairs at 5.60 Å, 3/4 at 7.11 Å and half at 7.41 Å", "energy_meV_per_magnetic_atom": 5.9}]}, "ground_state": {"method": "r²SCAN+rVV10", "program": "dft", "energy_above_hull_meV_per_atom": 69}, "notes_on_the_results": {"notes": ["By their coarse meshes of k-points, the list's energies can be several meV off.", "Spins are parallel out to 5.60 Å, and opposed in half of the Rh–Rh pairs at 7.11 Å and in all at 7.41 Å. The spins form alternating (101) layers, 2.7 Å apart.", "This is the lowest state found from seven collinear starts. The list's distances and energies, per Rh, are from rougher runs with fewer k-points, on the structure relaxed from parallel spins. With the full k-points, and relaxed only where that promised a gain, this state lies 6.2 meV per Rh below parallel spins. Relaxing this order promised next to no gain, so its structure is the one to which the parallel start relaxed. The list leaves out further states, from +6.1 up.", "The ground state leaves out spin–orbit coupling, which is strong on Rh, and can change or remove the moments, and with them the order and any gap."]}}